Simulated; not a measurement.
{"formula": "Sr10Mg2Fe3Mo5O30", "space_group": "P-1", "property": "refractive index and optical absorption", "method": {"name": "r²SCAN+U by independent particles, moved to HSE06's gap, without excitons, local fields, phonons or spin–orbit coupling", "program": "dft", "known_error": "We have no test on magnets, and in our tests on 54 other crystals with direct gaps over 1.2 eV, it missed the refractive index measured below the gap by 3% on average."}, "notes": ["In a magnet one shift for all transitions is crude, and those within an ion's own shell, which colour many such crystals, are missing. Its magnetic order, with its orbitals, has less symmetry than the given structure, and so adds to any difference between polarisations. Domains, or warmth, would average that part out.", "The onsets share the error of HSE06's gap. In our tests on 44 magnetic insulators of 3d metals, HSE06 missed the measured gap, mostly an edge of absorption, by 0.7 eV on average, and was usually too wide.", "The remaining notes are on the crystal's structure and ground state.", "The crystal's structure is within 0.1 Å of space group C2/m.", "The gap in r²SCAN+U may be too narrow, but a U on Mo or W can also open a gap in a crystal that is really a metal.", "r²SCAN+U can choose the wrong magnetic order, or give one to a crystal that really has none."], "caution": "Some of these results are doubtful; see the notes after them.", "structure": {"cell": {"a": 8.002, "b": 9.656, "c": 9.638, "alpha": 79.91, "beta": 65.49, "gamma": 65.61}, "sites": [["Sr", "2i", 0.0497, 0.0961, 0.3036], ["Sr", "2i", 0.1495, 0.298, 0.8979], ["Sr", "2i", 0.247, 0.5007, 0.4994], ["Sr", "2i", 0.3457, 0.703, 0.1032], ["Sr", "2i", 0.451, 0.9022, 0.6968], ["Mg", "2i", 0.2022, 0.3978, 0.1979], ["Fe", "1a", 0, 0, 0], ["Fe", "2i", 0.3999, 0.8046, 0.3998], ["Mo", "1d", 0.5, 0, 0], ["Mo", "2i", 0.0975, 0.2054, 0.5999], ["Mo", "2i", 0.3007, 0.5988, 0.7999], ["O", "2i", 0.0567, 0.6144, 0.2717], ["O", "2i", 0.0573, 0.6035, 0.8043], ["O", "2i", 0.0767, 0.0766, 0.7801], ["O", "2i", 0.1276, 0.32, 0.419], ["O", "2i", 0.1539, 0.795, 0.396], ["O", "2i", 0.1471, 0.7817, 0.9259], ["O", "2i", 0.255, 1.0133, 0.4737], ["O", "2i", 0.247, -0.0015, 0.0046], ["O", "2i", 0.2783, 0.4737, 0.9753], ["O", "2i", 0.3229, 0.7267, 0.6201], ["O", "2i", 0.3482, 0.2075, 0.5963], ["O", "2i", 0.3513, 0.1753, 0.1239], ["O", "2i", 0.4518, 0.4255, 0.6709], ["O", "2i", 0.4636, 0.3938, 0.2015], ["O", "2i", 0.4791, 0.8668, 0.1847]], "relaxed_in": "r²SCAN+U (U = 2.5 eV on Fe and 2.7 eV on Mo)", "starting_structure": "a calculated one from the Materials Project"}, "values": {"refractive_index_at_long_wavelengths": 2.39, "electronic_permittivity": 5.73, "refractive_index_at_589_nm": 2.25, "refractive_index_at_589_nm_by_polarisation": {"at 33° from a": 2.12, "at 37° from b": 2.28, "at 50° from c": 2.34}, "birefringence_at_long_wavelengths": 0.1, "birefringence_at_589_nm": 0.218, "abbe_number": null, "onset_of_direct_absorption_at_1_per_μm_eV": 1.09, "onset_above_band_gap_eV": 0.26, "onset_of_direct_absorption_at_10_per_μm_eV": 1.74, "direct_absorption_at_589_nm_per_μm": 1.5, "efficiency_of_an_ideal_solar_cell_0.5_μm_thick_by_direct_absorption_percent": 17.8}, "ground_state": {"method": "r²SCAN+U", "program": "dft", "energy_above_hull_meV_per_atom": 5, "magnetic_order": "antiferromagnetic"}, "notes_on_the_results": {"notes": ["Every transition is moved up by 0.26 eV, which makes the least direct gap 0.83 eV, as in HSE06. That is also its band gap. The calculated cell, of 100 atoms, is nearly 10 copies of a smaller one, whose bands it folds together, so the least direct gap here may be an indirect gap of that smaller cell.", "The transition across r²SCAN+U's least direct gap is forbidden or nearly so: its Kane energy 2|p|²/m is under 0.01 eV. The first transition at that point whose mean Kane energy is 1 eV or more lies 2.93 eV higher.", "Some polarisation reaches 1 per μm at 1.07 eV, and at 1.43 eV all of them do, a spread of 0.36 eV. The first polarisation lies at 57° from a and the last at 40° from b, 32° apart. In between, the strongest absorption falls back to 0.29 per μm, at 1.26 eV.", "Up to 8 eV, the mean ε₂, smoothed by 0.1 eV, has peaks of 2.4 at 1.8 eV and 6.4 at 4.4 eV.", "Light of 589 nm lies above the direct gap, so the index there is the real part of a complex one, which we haven't tested and which can change fast with the wavelength. The mean index rises by 0.4669 from 656 to 486 nm, for an Abbe number of 2.7, which doesn't count, since the crystal absorbs at or near those wavelengths.", "Sunlight (AM1.5G) offers 52.9 mA/cm² above the band gap of 0.83 eV, of which a film 500 nm thick on a mirror, with no reflection at its front, absorbs 36.1. With only the radiative loss of a perfect absorber with that gap, a film's efficiency would be 17.8%.", "HSE06 can hold up moments and open a false gap in a compound of a 4d or 5d metal that is really a metal, as many ruthenates and molybdates are.", "The remaining notes are on the crystal's structure and ground state.", "The crystal's relaxation moved far from the starting structure.", "In its magnetic order, a distortion shifts atoms by up to 0.02 Å, which is averaged out in the structure that is given."]}, "run_times": {"this_property": ["r²SCAN+U single point (100 atoms, 40 k-points, spin-polarised): 1.8 h on 32 vCPUs (Intel Xeon).", "HSE06 single point with band energies, 2 runs (100 atoms, 4 k-points, bands at 3 k-points, spin-polarised): 3.3 to 4.3 min each on 32 vCPUs (AMD EPYC).", "PBEsol+U single point (100 atoms, 4 k-points, spin-polarised): 70 s on 4 vCPUs (AMD EPYC 9R45).", "PBEsol+U single point (100 atoms, 4 k-points, spin-polarised): 25 s on 16 vCPUs (AMD EPYC).", "PBEsol+U search for the lowest filling of the orbitals (100 atoms, 4 k-points, spin-polarised, light settings): 8.9 min on 16 vCPUs (AMD EPYC).", "r²SCAN+U single point with independent-particle optics (100 atoms, 40 k-points, 872 bands, k·p interpolation between the k-points, spin-polarised): 29 min on 32 vCPUs (Intel Xeon).", "r²SCAN+U single point with independent-particle optics (100 atoms, 40 k-points, 1 k-point for the optics, 303 empty bands, spin-polarised): 24 min on 32 vCPUs (AMD EPYC).", "Together these used 94 vCPU-hours."]}}